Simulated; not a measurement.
{"formula": "MgHf4In5", "space_group": "P4/mmm", "property": "relaxed structure and formation energy", "method": {"name": "r²SCAN", "program": "dft", "known_error": "On alloys and other crystals with few anions or none in our tests, it missed measured formation enthalpies by 0.05 eV per atom and volumes by 1.5% on average. Its competing phases and elements may have used any of our builds. Put on one zero, their energies agreed within 0.13 meV per atom in nine of ten, but about one magnetic run in fifty ended in another state."}, "notes": ["A learned potential took the relaxation's first steps, and DFT finished it. No distortion of lower symmetry was looked for, except any that an order of spins or orbitals brings, so the crystal may be unstable against one.", "The values with spin–orbit coupling rest on a further run, with no atom moved. All the others leave it out.", "The hull is built from a list of measured and predicted phases of these elements, in the same method. Most of those were relaxed by a learned potential and then loosely by DFT, which in a few left the potential's cell as it was.", "In our tests the cohesive energies of 22 transition metals missed by 0.4 eV per atom on average, and a compound carries its elements' errors in proportion.", "The states at the Fermi level are averaged over about 0.1 eV.", "A label such as Hf1 counts that element's sites, in the structure's order.", "The formation energy is relative to hcp Mg, hcp Hf and tetragonal In.", "Our list of phases has no other structure of this formula, so none was compared."], "structure": {"cell": {"a": 3.108, "c": 22.295}, "sites": [["Mg", "1a", 0, 0, 0], ["Hf", "2g", 0, 0, 0.2022], ["Hf", "2g", 0, 0, 0.3994], ["In", "1d", 0.5, 0.5, 0.5], ["In", "2h", 0.5, 0.5, 0.1017], ["In", "2h", 0.5, 0.5, 0.3011]], "relaxed_in": "r²SCAN", "before_relaxation": {"source": "a calculated one from the Alexandria database", "space_group": "P4/mmm", "cell": {"a": 3.122, "c": 22.461}, "sites": [["Mg", "1a", 0, 0, 0], ["Hf", "2g", 0, 0, 0.2039], ["Hf", "2g", 0, 0, 0.4], ["In", "1d", 0.5, 0.5, 0.5], ["In", "2h", 0.5, 0.5, 0.1023], ["In", "2h", 0.5, 0.5, 0.3023]]}}, "values": {"formation_energy_eV_per_atom": -0.22, "energy_above_hull_meV_per_atom": 35, "cohesive_energy_eV_per_atom": 4.14, "band_gap_eV": 0.0, "states_at_fermi_level_per_eV_per_atom": 0.46, "unenhanced_sommerfeld_coefficient_mJ_per_K2_per_mol_of_atoms": 1.09, "density_g_per_cm3": 10.12, "volume_Å3_per_atom": 21.54, "magnetic_order": "none", "formation_energy_with_spin_orbit_eV_per_atom": -0.222, "band_gap_with_spin_orbit_eV": 0.0, "states_at_fermi_level_with_spin_orbit_per_eV_per_atom": 0.47, "dimensions_of_bonding": 3, "is_polar": false, "nearest_neighbours_Å": {"Hf–In": 3.1, "Hf–Hf": 3.11, "In–In": 3.11, "Mg–Mg": 3.11}, "neighbours": {"Mg": "4 Mg at 3.11 Å and 8 In at 3.16 Å [cuboctahedron]", "Hf1": "4 Hf at 3.11 Å and 8 In (4 at 3.11 and 4 at 3.14 Å) [cuboctahedron]", "Hf2": "8 In (4 at 3.10 and 4 at 3.14 Å) and 4 Hf at 3.11 Å [cuboctahedron]", "In1": "4 In at 3.11 Å and 8 Hf at 3.14 Å [cuboctahedron]", "In2": "4 In at 3.11 Å, 4 Hf at 3.14 Å and 4 Mg at 3.16 Å [cuboctahedron]", "In3": "8 Hf (4 at 3.10 and 4 at 3.11 Å) and 4 In at 3.11 Å [cuboctahedron]"}, "lowest_mixture_of_other_formulas": [{"formula": "MgHf2In3", "space_group": "Cmmm", "share_of_atoms": 0.6, "formation_energy_eV_per_atom": -0.254, "structure_is_by_analogy": true}, {"formula": "HfIn", "space_group": "P4/mmm", "share_of_atoms": 0.4, "formation_energy_eV_per_atom": -0.257, "structure_is_by_analogy": true}], "energy_above_that_mixture_meV_per_atom": 35}, "notes_on_the_results": {"notes": ["No lower state came from starting with parallel or opposed spins."]}, "run_times": {"relaxation_and_ground_state": ["The learned potential PET-MAD, first guess at the structure, which DFT may not use (10 atoms): 14 s on 4 vCPUs (Intel Xeon).", "r²SCAN single point, 11 runs: from 10 s (10 atoms, 144 k-points, light settings) to 42 s (10 atoms, 144 k-points, spin-polarised, light settings) on 4 vCPUs (Intel Xeon), summing to 4.9 min.", "r²SCAN single point (20 atoms, 81 k-points, spin-polarised, light settings): 12 s on 16 vCPUs (Intel Xeon).", "r²SCAN relaxation (10 atoms, 196 k-points, 4 steps): 8 s on 16 vCPUs (AMD EPYC).", "r²SCAN single point with band energies (10 atoms, 200 k-points, bands at 120 k-points): 7 s on 16 vCPUs (AMD EPYC).", "r²SCAN single point with density of states (10 atoms, 98 k-points, 784-point k-mesh for the density of states): 26 s on 4 vCPUs (Intel Xeon).", "r²SCAN+SOC single point with density of states (10 atoms, 98 k-points, 784-point k-mesh for the density of states): 18 s on 16 vCPUs (AMD EPYC).", "Together these used 34 vCPU-minutes."]}}